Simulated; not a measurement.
{"formula": "PdSe2", "space_group": "C2/c", "property": "surface energy and band edges", "of": {"face": "(1 1 0)", "terminations": ["Pd, with Se at 0.87 Å beneath it as cut", "Se, with Se at 0.83 Å and Pd at 1.03 Å beneath it as cut"]}, "method": {"name": "r²SCAN on a slab", "program": "dft"}, "notes": ["The cut breaks 15.0 Pd–Se (2.48 to 3.04 Å) bonds per nm², for the two new faces together.", "The slab's two sides differ, so its energy and stress are their means, and any pair of numbers is in the order of the terminations.", "The slab is bare and stoichiometric. A learned potential (PET-OMat) chose its cut."], "caution": "Some of these results are doubtful; see the notes after them.", "structure": {"cell": {"a": 10.95, "b": 4.184, "c": 6.712, "beta": 124.91}, "sites": [["Pd", "4c", 0.25, 0.25, 0], ["Se", "8f", 0.109, 0.1623, 0.556]], "relaxed_in": "r²SCAN", "starting_structure": "a calculated one from the Open Quantum Materials Database", "slab": {"atoms": 36, "thickness_A": 22.8, "surface_cell": {"a": 5.86, "b": 6.11, "gamma": 111.8}}}, "values": {"mean_surface_energy_J_per_m2": null, "ionisation_energy_eV": null, "electron_affinity_eV": null}, "ground_state": {"method": "r²SCAN", "program": "dft", "energy_above_hull_meV_per_atom": 0, "magnetic_order": "none"}, "notes_on_the_results": {"notes": ["As cut, the slab seems to have an electric field inside, from a polar cut or from charge that passes between its sides, and it wasn't relaxed. Another termination of this face needn't have one. Such a field tilts a slab's levels, and makes its energy depend on its thickness. So its figures are unreliable, and none is given as a value.", "The remaining notes are on the crystal's structure and ground state.", "In r²SCAN, a gap as narrow as this crystal's is often half the real one, or less."], "on_the_method": {"known_error": "None applies, since it gives no value."}}, "run_times": {"this_property": ["The learned potential PET-OMat, first guess at the structure, which DFT may not use (6 atoms): 9 s on 4 vCPUs (Intel Xeon).", "The learned potential PET-OMat, screening and relaxations of candidate slabs, 3 runs (at most 128 atoms): from 31 s (1 face) to 4.7 min (15 faces) on 16 vCPUs (AMD EPYC), summing to 6.7 min.", "r²SCAN relaxation in a fixed cell, 8 runs (cell with vacuum): from 1.9 min (18 atoms, 81 k-points, 2 steps) to 24 min (72 atoms, 12 k-points, 4 steps) on 16 vCPUs, summing to 60 min.", "r²SCAN single point, 12 runs: from 21 s (6 atoms, 1,755 k-points) to 4.7 min (72 atoms, 15 k-points, cell with vacuum) on 16 vCPUs, summing to 26 min.", "r²SCAN single point, 4 runs: from 22 s (6 atoms, 225 k-points) to 64 s (12 atoms, 135 k-points) on 4 vCPUs (Intel Xeon), summing to 3.1 min.", "HSE06 single point with band energies, 3 runs (6 atoms, 135 k-points): from 71 s (bands at 1 k-point) to 2.1 min (bands at 7 k-points) on 16 vCPUs, summing to 4.6 min.", "HSE06 single point, 3 runs: from 45 s (6 atoms, 135 k-points) to 15 min (24 atoms, 15 k-points, cell with vacuum) on 16 vCPUs, summing to 28 min.", "HSE06 single point (48 atoms, 6 k-points, cell with vacuum): 73 min on 32 vCPUs (Intel Xeon).", "r²SCAN single point with band energies, 2 runs (6 atoms, bands at 1 k-point): 10 s (135 k-points) and 11 s (196 k-points) on 4 vCPUs (AMD EPYC).", "r²SCAN single point with band energies (72 atoms, 15 k-points, bands at 17 k-points, cell with vacuum): 15 min on 16 vCPUs (AMD EPYC).", "Together these used 77 vCPU-hours.", "These runs were for 4 cuts of its faces together."]}}